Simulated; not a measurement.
{"formula": "LiEuPSe4", "space_group": "Ama2", "property": "band gap", "method": {"name": "HSE06, without phonons or spin–orbit coupling", "program": "our DFT code", "known_error": "In our tests on three rock-salt chalcogenides of divalent europium, HSE06's gap was 1 to 1.5 eV narrower than the measured one, and we have no test on its other compounds."}, "notes": ["Whether the gap is direct is judged in the zone of the magnetic cell, which is twice as large as the crystal's primitive cell and folds its bands.", "With divalent europium this gap depends on the code: VASP's is usually about 0.3 eV narrower than our DFT code's.", "HSE06 with spin–orbit coupling isn't set up here for magnets.", "The remaining notes are on the crystal's structure and ground state.", "A real form can lie above another if it is made at high pressure or temperature. DFT can also misrank two forms, as r²SCAN puts rutile above anatase, and hcp Co above bcc.", "r²SCAN can make the volume of a compound of divalent Eu 5% too small.", "r²SCAN puts europium's filled 4f states too high, so the real gap may be much wider than r²SCAN's.", "r²SCAN+rVV10 can choose the wrong magnetic order, or give one to a crystal that really has none."], "caution": "The crystal's structure or ground state is in some doubt; see the notes after the results.", "values": {"band_gap_eV": 1.37, "gap_type": "direct", "least_direct_gap_eV": 1.37, "band_gap_with_spin_orbit_eV": null}, "measured": ["The measured optical gap is 2 eV, at an unstated temperature, taken here to be of the form with space group Ama2 (Aitken et al., Inorganic Chemistry, 2000).", "A measured optical gap includes the effect of vibrations, which usually narrow it, by as much as 1 eV in the widest gaps. The exciton's binding lowers it too, and only some calculations include that. It can lie above a calculated one where the gap is indirect or forbidden, or where it is read from a Tauc plot, which depends on the kind of transition that is assumed.", "Measured: band gap 2.0 eV.", "Measured: optical gap 2.0 eV (at an unstated temperature)."], "structure": {"cell": {"a": 9.753, "b": 9.846, "c": 7.33}, "sites": [["Li", "4a", 0, 0, 0], ["Eu", "4a", 0, 0, 0.4737], ["P", "4b", 0.25, 0.2098, 0.9853], ["Se", "4b", 0.25, 0.0233, 0.1617], ["Se", "4b", 0.25, 0.3912, 0.1626], ["Se", "8c", 0.0594, 0.2091, 0.8185]], "relaxed_in": "r²SCAN+rVV10", "starting_structure": "a calculated one from the Materials Project"}, "ground_state": {"method": "r²SCAN+rVV10", "program": "our DFT code", "energy_above_hull_meV_per_atom": 70, "band_gap_eV": 0.12, "magnetic_order": "antiferromagnetic"}, "notes_on_the_results": {"notes": ["The remaining notes are on the crystal's structure and ground state.", "Another structure of this formula, one built by analogy with a form of LiEuPS₄, in space group I4_1/acd, lies 42 meV per atom below the crystal."]}, "run_times": {"this_property": ["Our DFT code, HSE06 single point with band energies (28 atoms, 12 k-points, bands at 3 k-points, spin-polarised): 8.2 min on 32 vCPUs (Intel Xeon)."]}}